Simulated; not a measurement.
{"formula": "Cs3Y2NpS6", "space_group": "C2/m", "property": "altermagnetism and spin splitting", "method": {"name": "r²SCAN+rVV10", "program": "dft", "known_error": "Its classing of a given order agreed with a second analysis for all 137 antiferromagnets in our tests, so it is as sure as the calculated order and structure."}, "notes": ["These values belong to the calculated collinear order, which may well not be the real one, and another order would have others.", "The values leave out spin–orbit coupling.", "The remaining notes are on the crystal's structure and ground state.", "A partly filled 5f shell has several states in r²SCAN, and a calculation can end in one that is up to 0.1 eV per atom above the lowest, with another gap and another ranking of the magnetic orders.", "The moments on neptunium are the spins alone, without the orbital moment, which opposes the spin and is usually as large or larger. The real moments on neptunium, and their order, may be quite different, or they may vanish.", "r²SCAN puts the filled 5f levels of neptunium too high and the empty ones too low, so the real gap may be much wider than r²SCAN's.", "With spin–orbit coupling a gap in r²SCAN+rVV10 is usually too narrow, so it needn't be nearer the real one than the gap without.", "r²SCAN+rVV10 can choose the wrong magnetic order, or give one to a crystal that really has none."], "values": {"is_altermagnet": false, "largest_spin_moment_within_a_sphere_μB": 3.63}, "structure": {"cell": {"a": 7.111, "b": 12.317, "c": 8.359, "beta": 106.47}, "sites": [["Cs", "2a", 0, 0, 0], ["Cs", "4g", 0, 0.3338, 0], ["Y", "4h", 0, 0.1667, 0.5], ["Np", "2d", 0, 0.5, 0.5], ["S", "4i", 0.2214, 0, 0.6835], ["S", "8j", 0.2312, 0.3301, 0.6838]], "relaxed_in": "r²SCAN+rVV10", "starting_structure": "a calculated one from the Alexandria database"}, "ground_state": {"method": "r²SCAN+rVV10", "program": "dft", "energy_above_hull_meV_per_atom": 4, "magnetic_order": "antiferromagnetic"}, "notes_on_the_results": {"notes": ["In the calculated order, spins are opposed in 2/3 of the Np–Np pairs at 7.11 Å and in none at 8.36 Å. The real crystal's pattern can be another.", "It isn't an altermagnet, since a translation takes one spin's atoms to the other's, which makes the two spins' bands the same at every k-point. None of the orders that were searched is one."]}}